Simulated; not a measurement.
{"formula": "Bi6SeO12", "space_group": "R-3", "property": "point defect", "of": {"defect": "interstitial Bi"}, "method": {"name": "r²SCAN supercell at one k-point, searched from several starting structures in PBEsol, relaxed in VASP, given its energies by single points in our DFT code, corrected for its size, and set against HSE06's band edges", "program": "VASP 6.6.1 for the supercells' structures, with our DFT code for their energies, our DFT code for the band edges and the permittivity, and pydefect 0.10.1 for the correction", "known_error": "This sort of defect wasn't checked systematically, but donors' levels deeper than 0.1 eV were 0.4 eV from measured ones on average, and anion vacancies' 0.6 eV; formation energies were 0.5 eV off for Schottky and Frenkel pairs, nearly all in halides, and a like calculation of neutral oxygen vacancies was 0.8 eV off. All those tests but the oxygen vacancies' had VASP's energies for the supercells, and not our DFT code's. The cells weren't relaxed again in our DFT code, which would usually change the energies only slightly. A capture's relaxation and emission peak are more sensitive to that."}, "notes": ["Charges from +5 to +1 were calculated, in a supercell of 76 atoms whose images lie 10.4 Å apart. There, at one mean-value k-point, away from Γ, VASP relaxed 19 defect structures with PBEsol, and then, with r²SCAN, the best at each charge that the defect held. A relaxation stops, often at its first step in the second functional, once it is predicted to gain under 4 meV more in the first or 8 meV in the second, and that gain is counted. One that runs out of steps may have up to 50 meV left. The size correction (after Kumagai and Oba) uses a static permittivity of 25 to 46 by axis.", "The remaining notes are on the crystal's structure and ground state.", "With spin–orbit coupling a gap in r²SCAN is usually too narrow, so it needn't be nearer the real one than the gap without."], "caution": "Some of these results are doubtful; see the notes after them.", "values": {"host_band_gap_eV": 3.03, "stable_charges": [5, 3, 2, 1, 0], "further_charges_may_be_stable": true, "transition_levels": [{"charges": "+5/+3", "above_valence_band_eV": 0.73, "below_conduction_band_eV": 2.3}, {"charges": "+3/+2", "above_valence_band_eV": 0.91, "below_conduction_band_eV": 2.12}, {"charges": "+2/+1", "above_valence_band_eV": 1.04, "below_conduction_band_eV": 1.99}, {"charges": "+1/0", "above_valence_band_eV": null, "below_conduction_band_eV": null}], "formation_energy_with_fermi_level_at_valence_band_top_eV": {"+5": -2.33, "+4": -1.41, "+3": -0.88, "+2": 0.03, "+1": 1.06, "0": null}, "formation_energy_with_fermi_level_in_mid_gap_eV": 2.58, "growth_for_these_energies": {"chemical_potentials_from_elements_at_0_K_eV": {"Bi": -2.31}, "in_equilibrium_with": ["the phases into which the crystal would decompose, in its place", "solid Bi₁₀O₁₂(SeO₄)₃ (structure by analogy)", "solid Bi₁₄O₂₀(SeO₄) (structure by analogy)", "solid Bi₂O₂(SeO₃) from the Materials Project"]}, "unpaired_electrons": {"+5": 0, "+3": 0, "+2": 1, "+1": 0}, "capture_of_a_carrier": {"charge_before": 2, "captures": "electron", "zero_phonon_line_eV": 1.99, "relaxation_energy_eV": 0.64, "mean_phonon_energy_meV": 54, "huang_rhys_factor": null, "classical_barrier_to_nonradiative_capture_eV": null, "emission_peak_if_radiative_eV": 1.34, "emission_width_at_300_K_eV": 0.5}}, "structure": {"cell": {"a": 10.412, "c": 9.186}, "sites": [["Bi", "18f", 0.0471, 0.2372, 0.6597], ["Se", "3a", 0, 0, 0], ["O", "18f", 0.0363, 0.161, 0.8894], ["O", "18f", 0.0399, 0.203, 0.3922]], "relaxed_in": "r²SCAN", "starting_structure": "a calculated one from the Alexandria database"}, "ground_state": {"method": "r²SCAN", "program": "our DFT code", "energy_above_hull_meV_per_atom": 103, "magnetic_order": "none"}, "notes_on_the_results": {"notes": ["Aligned by the mean electrostatic potential, HSE06's valence-band top lies 0.47 eV below r²SCAN's, and its conduction-band bottom 0.30 eV above r²SCAN's, whose gap is 2.25 eV with the supercell's settings. These values leave out spin–orbit coupling, which narrows the ground state's gap by 0.13 eV. Unless it is said below, a deep level stays put while those edges move, so its depth changes by that edge's shift.", "The formation energies and levels are from single points in our DFT code with r²SCAN, at the same k-point, on the structures that VASP relaxed: the perfect cell's and the defect's at charges of +5, +4, +3, +2 and +1. The elements' energies are our DFT code's too, as the chemical potentials are. The structures, the spins, the orbitals that decide which states count, the band masses and the relaxation that follows a capture are VASP's. So are r²SCAN's own gap and band edges above, and the energy by which the perfect crystal traps a carrier, which therefore compares only roughly with the energies here.", "The level (+5/+3) takes more than one electron at once (negative U), and there the charge +4 lies 0.20 eV higher. The level (+1/0) isn't settled: at a charge of 0, its electron might trap itself in so polar a crystal, and no distortion that would trap it was calculated. It isn't known whether the defect can turn negative.", "At a charge of +3, it has 5 O at 2.16 to 2.46 Å, and one Bi atom has moved 1.0 Å away from it. At a charge of +2, with one unpaired electron and 79% of the atoms' spin on six O and one Bi, it has 6 O at 2.25 to 2.35 Å. At a charge of +1, it has 6 O at 2.33 to 2.44 Å and 1 Se at 2.79 Å. At a charge of +5, it has 6 O at 2.11 to 2.17 Å, and one Bi atom has moved 1.0 Å away from it.", "By these energies the crystal can't form from O₂ at 1000 K and 1 bar (−1.10 eV for O), so, of the growths that its competing phases allow, the one that needs the least of that gas is taken, whether or not it is the best. These energies put the crystal 103 meV per atom above its competing phases of other formulas, so it is taken as level with them, which narrows the chemical potentials' range or fixes them. From its element at 0 K, whatever else that would form, it costs 2.31 eV less.", "At a charge of +2 the defect can capture an electron from the conduction-band bottom, which frees 1.99 eV. The atoms then move, by 2.5 amu^½ Å in mass-weighted distance, and give 0.64 eV to phonons, so the emission peaks at 1.34 eV. Of that relaxation, 0.22 eV is the correction for the cell's size, mostly for the ions' polarisation beyond it. The motion and its forces are only those within the cell. By the forces that set off that motion, the phonons' mean energy is 54 meV. That makes the band 0.44 eV wide at half its height in the cold, and 0.50 eV at 300 K. The classical barrier to capture and the Huang–Rhys factor are too sensitive to the small forces that were left on the initial structure to be given. Any error in HSE06's gap passes into these energies. Stiff modes rule the phonons' mean energy, so a Huang–Rhys factor made from it would be a lower bound. The electron is taken from its band's edge, though by this method it first traps itself in this crystal, by perhaps 0.69 eV, which would lower the zero-phonon line by as much. In our tests in GaN, this method's emission peaks were 0.15 to 0.9 eV too low.", "At a charge of +5 at least one starting structure didn't settle, or rearranged the whole cell, and is left out. At a charge of +5 the correction for the cell's size is 2.4 eV. It takes the charge as a point, and hasn't been tested here at so high a charge, so what rests on that state is less sure than usual.", "These further numbers aren't settled. With a calculated band mass of 1.2 free-electron masses, a hydrogen-like model would bind the electron at a charge of 0 by roughly 0.017 eV.", "These numbers aren't settled, and are only for information. With the Fermi level at the valence-band top, the formation energy came out at 4.07 eV or less at a charge of 0. A bound isn't a run's energy, but that of the next charge with a weakly bound carrier added.", "With the Fermi level less than 0.47 eV above the valence-band top its energy is below zero, so it would form until it had pushed the Fermi level back. No growth is in equilibrium with so unstable a crystal. Its own atoms' chemical potentials are on average 0.10 eV higher than those that are used, and one element's may be many times that, which would shift the formation energies, but not the levels.", "The size correction reaches 2.4 eV, so the energy at a charge of +5 and +4 is less sure. The charge +2 is stable by only 0.06 eV, which is within this method's error, so it may not be stable at all. Each charge's spin was chosen at a k-point that splits degenerate levels, and in PBEsol unless another came close there, so a higher one may be the true one. Only its likeliest places were calculated, so a lower one may have been missed. Only the nearest neighbours are listed, so longer bonds may be left out. In such a compound of Bi, HSE06's gap may be too wide as well as too narrow, and the levels' depths err with it. The edges' error also passes into the formation energies of charged states, and of those with a shallow or localised carrier.", "The remaining notes are on the crystal's structure and ground state.", "Without spin–orbit coupling, a wide gap in r²SCAN of an oxide of Bi is typically within about 10% of the measured edge of absorption."]}, "run_times": {"this_property": ["Our DFT code, r²SCAN single point, 8 runs: from 24 s (19 atoms, 54 k-points) to 2.1 min (77 atoms, 1 k-point, spin-polarised, charged cell) on 4 vCPUs, summing to 9.4 min.", "Our DFT code, HSE06 single point with band energies (19 atoms, 54 k-points, bands at 2 k-points): 99 s on 16 vCPUs (AMD EPYC).", "Our DFT code, r²SCAN single point with band energies (19 atoms, 80 k-points, bands at 4 k-points): 16 s on 4 vCPUs (Intel Xeon 6975P-C).", "Our DFT code, r²SCAN DFPT Γ-point phonons, permittivity and Born charges with their ground state (19 atoms, 4×4×4 k-mesh, further k-points of its own for the field's response): 3.6 min on 4 vCPUs (Intel Xeon 6975P-C).", "pydefect, finite-size charge corrections, 27 runs: 2 to 4 s each on 4 vCPUs, summing to 71 s.", "Its runs, timed or not, include those on the perfect crystal, and any on an element, but not those behind its hull of competing phases."]}}